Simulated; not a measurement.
{"formula": "XeNO3F", "space_group": "P2_1/c", "property": "relaxed structure and formation energy", "method": {"name": "r²SCAN+rVV10", "program": "dft", "known_error": "On crystals of molecules or chains in our tests, it missed measured formation enthalpies by 0.07 eV per atom and volumes by 3% on average."}, "notes": ["A learned potential took the relaxation's first steps, and DFT finished it. No distortion of lower symmetry was looked for, except any that an order of spins or orbitals brings, so the crystal may be unstable against one.", "The values with spin–orbit coupling rest on a further run, with no atom moved. All the others leave it out.", "The hull is built from a list of measured and predicted phases of these elements, in the same method. Most of those were relaxed by a learned potential and then loosely by DFT, which in a few left the potential's cell as it was.", "The cohesive energy is relative to free atoms, and not to free molecules.", "A label such as O1 counts that element's sites, in the structure's order.", "Our list of phases has no other structure of this formula, so none was compared.", "In a crystal of molecules, the gap in r²SCAN+rVV10 was typically 35 to 45% narrower than by G₀W₀ in our tests."], "structure": {"cell": {"a": 4.676, "b": 8.668, "c": 9.316, "beta": 91.07}, "sites": [["Xe", "4e", 0.1575, 0.042, 0.2773], ["N", "4e", 0.4871, 0.1837, 0.0393], ["O", "4e", 0.2897, 0.1245, 0.9731], ["O", "4e", 0.3218, 0.7382, 0.0082], ["O", "4e", 0.4909, 0.663, 0.3161], ["F", "4e", 0.1683, 0.0678, 0.6277]], "relaxed_in": "r²SCAN+rVV10", "before_relaxation": {"source": "a measured one from the Crystallography Open Database", "space_group": "P2_1/c", "cell": {"a": 4.666, "b": 8.799, "c": 9.415, "beta": 90.33}, "sites": [["Xe", "4e", 0.157, 0.0419, 0.2777], ["N", "4e", 0.4824, 0.1829, 0.0422], ["O", "4e", 0.2814, 0.1239, 0.979], ["O", "4e", 0.332, 0.74, 0.0078], ["O", "4e", 0.4938, 0.6603, 0.3148], ["F", "4e", 0.1644, 0.0664, 0.6274]]}}, "values": {"formation_energy_eV_per_atom": -0.219, "energy_above_hull_meV_per_atom": 176, "cohesive_energy_eV_per_atom": 2.59, "band_gap_eV": 3.12, "gap_is_direct": false, "least_direct_gap_eV": 3.17, "density_g_per_cm3": 3.74, "volume_Å3_per_atom": 15.73, "magnetic_order": "none", "formation_energy_with_spin_orbit_eV_per_atom": -0.228, "band_gap_with_spin_orbit_eV": 3.15, "least_direct_gap_with_spin_orbit_eV": 3.18, "dimensions_of_bonding": 0, "is_polar": false, "nearest_neighbours_Å": {"N–O": 1.21, "Xe–F": 2.02}, "neighbours": {"Xe": "1 F at 2.02 Å and 1 O at 2.15 Å (F–Xe–O 178°)", "N": "3 O (2 at 1.21 and 1 at 1.36 Å, the nearest two 128° apart)", "O1": "1 N at 1.21 Å", "O2": "1 N at 1.21 Å", "O3": "1 N at 1.36 Å and 1 Xe at 2.15 Å (N–O–Xe 115°)", "F": "1 Xe at 2.02 Å"}, "lowest_mixture_of_other_formulas": [{"formula": "NO2F", "space_group": "Cc", "share_of_atoms": 0.667, "formation_energy_eV_per_atom": -0.532, "structure_is_by_analogy": true}, {"formula": "O2", "space_group": "P4_2/mnm", "share_of_atoms": 0.167, "formation_energy_eV_per_atom": -0.069, "structure_is_from": "the Materials Project"}, {"formula": "Xe", "space_group": "P6_3/mmc", "share_of_atoms": 0.167, "formation_energy_eV_per_atom": -0.171, "structure_is_from": "the Materials Project"}], "energy_above_that_mixture_meV_per_atom": 176}, "measured": ["Measured at 243 K: a = 4.666 Å, b = 8.799 Å, c = 9.415 Å and β = 90.33° (Journal of the American Chemical Society, 2010; COD 4103155). The relaxed volume is 2.3% smaller. In the measured cell, the relaxed fractional coordinates put every atom within 0.07 Å of its measured place."], "notes_on_the_results": {"notes": ["The strongest bonds, judged by their lengths, form separate XeNO₃F groups, and the shortest contact between those is N–F at 2.75 Å.", "The formation energy is relative to Xe atoms, N₂ molecules, O₂ molecules and F₂ molecules.", "No moments survive from a start with parallel spins.", "The band gap is indirect, from Γ to a point near k = (0.38, 0, −0.26). The least direct gap lies at a point near k = (0.39, 0, −0.21). Here k is in the reciprocal axes of the conventional cell."]}, "run_times": {"relaxation_and_ground_state": ["r²SCAN+rVV10 single point (24 atoms, 24 k-points, spin-polarised): 20 s on 16 vCPUs (AMD EPYC).", "r²SCAN+rVV10 single point (24 atoms, 20 k-points): 19 s on 4 vCPUs (AMD EPYC).", "r²SCAN+rVV10 relaxation, 2 runs (24 atoms): 27 s (96 k-points, 2 steps) and 2.5 min (24 k-points, 20 steps) on 16 vCPUs (AMD EPYC).", "r²SCAN+rVV10 single point with band energies, 3 runs (24 atoms, 24 k-points): from 9 s (bands at 20 k-points) to 26 s (bands at 67 k-points) on 16 vCPUs, summing to 57 s.", "r²SCAN+rVV10+SOC single point with band energies (24 atoms, 20 k-points, bands at 13 k-points): 55 s on 16 vCPUs (AMD EPYC).", "Together these used 84 vCPU-minutes."]}}